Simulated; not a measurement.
{"formula": "Y4GaPSe2", "space_group": "P2/m", "property": "relaxed structure and formation energy", "method": {"name": "r²SCAN", "program": "dft", "known_error": "On compounds other than oxides and halides in our tests, it missed measured formation enthalpies by 0.06 eV per atom and volumes by 1.6% on average. Its competing phases and elements may have used any of our builds. Put on one zero, their energies agreed within 0.13 meV per atom in nine of ten, but about one magnetic run in fifty ended in another state."}, "notes": ["A learned potential took the relaxation's first steps, and DFT finished it. No distortion of lower symmetry was looked for, except any that an order of spins or orbitals brings, so the crystal may be unstable against one.", "The hull is built from a list of measured and predicted phases of these elements, in the same method. Most of those were relaxed by a learned potential and then loosely by DFT, which in a few left the potential's cell as it was.", "In our tests the cohesive energies of 22 transition metals missed by 0.4 eV per atom on average, and a compound carries its elements' errors in proportion.", "The states at the Fermi level are averaged over about 0.1 eV.", "A label such as Y1 counts that element's sites, in the structure's order.", "Our list of phases has no other structure of this formula, so none was compared."], "structure": {"cell": {"a": 7.131, "b": 4.008, "c": 7.184, "beta": 108.69}, "sites": [["Y", "2m", 0.2569, 0, 0.7689], ["Y", "2n", 0.2501, 0.5, 0.2405], ["Ga", "1a", 0, 0, 0], ["P", "1e", 0.5, 0.5, 0], ["Se", "1f", 0, 0.5, 0.5], ["Se", "1g", 0.5, 0, 0.5]], "relaxed_in": "r²SCAN", "before_relaxation": {"source": "a calculated one from the Alexandria database", "space_group": "P2/m", "cell": {"a": 7.133, "b": 4.02, "c": 7.181, "beta": 108.69}, "sites": [["Y", "2m", 0.2585, 0, 0.768], ["Y", "2n", 0.2518, 0.5, 0.242], ["Ga", "1a", 0, 0, 0], ["P", "1e", 0.5, 0.5, 0], ["Se", "1f", 0, 0.5, 0.5], ["Se", "1g", 0.5, 0, 0.5]]}}, "values": {"formation_energy_eV_per_atom": -1.7, "energy_above_hull_meV_per_atom": 43, "cohesive_energy_eV_per_atom": 5.17, "band_gap_eV": 0.0, "states_at_fermi_level_per_eV_per_atom": 0.2, "unenhanced_sommerfeld_coefficient_mJ_per_K2_per_mol_of_atoms": 0.48, "density_g_per_cm3": 5.24, "volume_Å3_per_atom": 24.31, "magnetic_order": "none", "dimensions_of_bonding": 3, "is_polar": false, "nearest_neighbours_Å": {"Y–P": 2.82, "Y–Ga": 2.84, "Y–Se": 2.92}, "neighbours": {"Y1": "2 P at 2.82 Å, 1 Ga at 2.84 Å and 3 Se (2 at 2.97 and 1 at 2.98 Å)", "Y2": "1 P at 2.85 Å, 2 Ga at 2.86 Å and 3 Se (2 at 2.92 and 1 at 2.96 Å) [YPSe₃, with angles of 87, 88, 91 and 178°]", "Ga": "6 Y (2 at 2.84 and 4 at 2.86 Å) [octahedron]", "P": "6 Y (4 at 2.82 and 2 at 2.85 Å)", "Se1": "6 Y (2 at 2.96 and 4 at 2.97 Å)", "Se2": "6 Y (4 at 2.92 and 2 at 2.98 Å)"}, "shortest_distances_of_other_pairs_Å": {"Y–Y": 3.95}, "lowest_mixture_of_other_formulas": [{"formula": "Y2GaSe", "space_group": "Cmcm", "share_of_atoms": 0.5, "formation_energy_eV_per_atom": -1.439, "structure_is_from": "Alexandria"}, {"formula": "Y2PSe", "space_group": "R-3m", "share_of_atoms": 0.5, "formation_energy_eV_per_atom": -2.048, "structure_is_by_analogy": true}], "energy_above_that_mixture_meV_per_atom": 43}, "notes_on_the_results": {"notes": ["Through its 2 P and 3 Se, Y1 shares edges with 8 Y, and corners with 9 Y (Y–P/Se–Y 88 to 180°). Through its 1 P and 3 Se, Y2 shares edges with 5 Y, and corners with 10 Y (Y–P/Se–Y 87 to 180°). That count leaves out Ga.", "The formation energy is relative to hcp Y (ferromagnetic in r²SCAN, unlike the real metal; the moments lower that metal by about 40 meV per Y atom), α-Ga, black P (measured enthalpies usually start from red P or else from white P, which lies higher) and trigonal Se.", "No lower state came from starting with parallel or opposed spins.", "Its electrons could fill whole bands, but these overlap the next by at least 0.79 eV."]}, "run_times": {"relaxation_and_ground_state": ["The learned potential PET-MAD, first guess at the structure, which DFT may not use (8 atoms): 14 s on 4 vCPUs (AMD EPYC).", "r²SCAN single point, 9 runs (8 atoms): from 10 s (168 k-points, light settings) to 26 s (168 k-points, spin-polarised, light settings) on 4 vCPUs, summing to 3.1 min.", "r²SCAN single point, 5 runs: from 7 s (8 atoms, 420 k-points) to 15 s (16 atoms, 108 k-points, spin-polarised, light settings) on 16 vCPUs (AMD EPYC), summing to 56 s.", "r²SCAN relaxation, 2 runs (8 atoms): 12 s (200 k-points, 5 steps) and 14 s (420 k-points, 4 steps) on 16 vCPUs.", "r²SCAN single point with band energies (8 atoms, 240 k-points, bands at 324 k-points): 8 s on 16 vCPUs (AMD EPYC).", "Together these used 37 vCPU-minutes."]}}